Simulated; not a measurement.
{"material": "amorphous Sc₀.₇Sn₀.₃O₁.₆₅ on Si", "family": "amorphous insulators on silicon, germanium and other cubic channels", "design": {"channel": "Si", "host": "Sc", "guest": "Sn", "share": 0.3, "nitrogen": 0}, "what": "one periodic stack of amorphous Sc₀.₇Sn₀.₃O₁.₆₅ and Si(001), with two interfaces", "formula": "Sc30Sn13O87Si88", "method": "A stack is periodic, with two abrupt interfaces on Si(001), and has no native oxide, interlayer, hydrogen or fixed charge. The insulator has just enough extra anions to take the electrons of the faces' cut bonds. The insulator was melted and quenched between the faces by the learned potential PET-MAD, with every mass set to 25 u, under restraints that keep the channel whole, its back bonds free of anions, the anions apart and the film unpolarised. Then r²SCAN relaxed it for up to about eight steps at one k-point, with the channel's inner planes held, and lined up the two sides by the potentials at their atoms. The insulator's edges are medians over 6 cells of the glass alone, which PET-MAD quenched and r²SCAN relaxed. They are from PBE0 with 1/ε∞ of exact exchange, in one snapshot of PET-MAD's zero-point and 300 K vibrations. The channel's edges are HSE06's at r²SCAN's lattice, with the valence edge raised as spin–orbit coupling raises r²SCAN's. The code is our DFT code, but for the channel's lattice and spin–orbit shift and the glass's ε∞, which are VASP's.", "check_against_measurements": {"summary": "This method failed its check, against internal photoemission from one group on 12 channels and photoemission from seven groups on silicon. Between channels, a change in the insulator's conduction edge over the channel's valence edge was 0.68 eV off (root mean square), where 0.5 was allowed and predicting no change gives 0.70. A change of insulator was 0.69 eV off for electrons, against 0.64, and 0.87 for holes, against 0.92. Without silica, both were about twice as far off as predicting no change. Against internal photoemission, the conduction edges of insulators other than silica lay 0.5 eV too low on silicon, on average, and 0.5 eV too high on germanium. Barriers for holes were 0.7 eV too high on average, and Al₂O₃'s and HfO₂'s on silicon 0.9 to 2.3 eV too high. Nine of the alloy channels weren't compared, SiGe among them. The channel's gap, which the barrier for electrons subtracts, is unchecked, as are the density, the permittivity and the bonds.", "properties": {}}, "caveats": ["The potential feels no long-range field, and it sets where the ions near the interface end up, and so the interface's dipole. Melting eight pairs again in r²SCAN moved their mean barriers by up to 0.7 eV, and the standard errors leave that out.", "A stack has a gap if r²SCAN gives it over 0.3 eV at its one k-point. The others are averaged in, and the mean is unsound if they are the majority.", "By our own rule, a cell is partly crystallised if its cations' strongest Bragg peak is over half a perfect crystal's. Glassy ones have 0.15 to 0.4 of it, and some lie between.", "The hybrid's gaps of these glasses can miss those of real films by about 2 eV either way. Silica's is 9.9 eV against a measured 8.9 (Afanas'ev and Stesmans, 2000)."], "against_photoemission": "This very pair wasn't compared. In the check's Sc₂O₃ on Si, the insulator's conduction edge over the channel's valence edge is 0.33 eV below one group's measured value, and the barrier for holes is 0.51 eV above what follows from that group's gap of the insulator. This design may miss by another amount.", "this_stack": {"electron_barrier_ev": null, "hole_barrier_ev": null, "r2scan_gap_at_one_k_point_ev": 0.293}, "mean_of_all_stacks": {"electron_barrier_ev": null, "hole_barrier_ev": null, "percent_with_a_gap": 30.0}, "partly_crystallised": false, "strongest_bragg_peak_of_the_cations": 0.323, "mean_atom_of_the_channel_faces": {"bonds_to_insulator_anions": 2.125, "bonds_to_insulator_cations": 0.0, "bonds_along_the_face": 0.0, "share_with_under_four_bonds": 0.0}, "largest_force_left_ev_angstrom": 0.432, "quench_ps": 14.4, "structure_from_learned_potential": {"lattice_angstrom": [[10.88, 0.0, 0.0], [0.0, 10.88, 0.0], [0.0, 0.0, 30.201]], "sites_fractional": [["Si", 0.0289, 0.0235, 0.4486], ["Si", 0.2265, 0.2401, 0.4486], ["Si", 0.0202, 0.535, 0.45], ["Si", 0.2524, 0.6839, 0.4758], ["Si", 0.5193, 0.0348, 0.4509], ["Si", 0.7421, 0.23, 0.4559], ["Si", 0.5353, 0.5129, 0.4531], ["Si", 0.7312, 0.7318, 0.4551], ["Si", 0.123, 0.3857, 0.4051], ["Si", 0.3756, 0.1353, 0.4049], ["Si", 0.1206, 0.8889, 0.3988], ["Si", 0.3785, 0.6258, 0.4121], ["Si", 0.6408, 0.3761, 0.4068], ["Si", 0.8779, 0.1256, 0.4062], ["Si", 0.6238, 0.878, 0.4099], ["Si", 0.8721, 0.6329, 0.406], ["Si", 0.9997, 0.2543, 0.3609], ["Si", 0.2579, 0.0051, 0.3592], ["Si", 0.9993, 0.7519, 0.3599], ["Si", 0.2555, 0.5051, 0.3619], ["Si", 0.5061, 0.2571, 0.3611], ["Si", 0.7505, 0.9987, 0.362], ["Si", 0.4981, 0.7531, 0.3637], ["Si", 0.7554, 0.503, 0.3603], ["Si", 0.125, 0.125, 0.3152], ["Si", 0.375, 0.375, 0.3152], ["Si", 0.125, 0.625, 0.3152], ["Si", 0.375, 0.875, 0.3152], ["Si", 0.625, 0.125, 0.3152], ["Si", 0.875, 0.375, 0.3152], ["Si", 0.625, 0.625, 0.3152], ["Si", 0.875, 0.875, 0.3152], ["Si", 0.0, 0.0, 0.2702], ["Si", 0.25, 0.25, 0.2702], ["Si", 0.0, 0.5, 0.2702], ["Si", 0.25, 0.75, 0.2702], ["Si", 0.5, 0.0, 0.2702], ["Si", 0.75, 0.25, 0.2702], ["Si", 0.5, 0.5, 0.2702], ["Si", 0.75, 0.75, 0.2702], ["Si", 0.125, 0.375, 0.2251], ["Si", 0.375, 0.125, 0.2251], ["Si", 0.125, 0.875, 0.2251], ["Si", 0.375, 0.625, 0.2251], ["Si", 0.625, 0.375, 0.2251], ["Si", 0.875, 0.125, 0.2251], ["Si", 0.625, 0.875, 0.2251], ["Si", 0.875, 0.625, 0.2251], ["Si", 0.0, 0.25, 0.1801], ["Si", 0.25, 0.0, 0.1801], ["Si", 0.0, 0.75, 0.1801], ["Si", 0.25, 0.5, 0.1801], ["Si", 0.5, 0.25, 0.1801], ["Si", 0.75, 0.0, 0.1801], ["Si", 0.5, 0.75, 0.1801], ["Si", 0.75, 0.5, 0.1801], ["Si", 0.125, 0.125, 0.1351], ["Si", 0.375, 0.375, 0.1351], ["Si", 0.125, 0.625, 0.1351], ["Si", 0.375, 0.875, 0.1351], ["Si", 0.625, 0.125, 0.1351], ["Si", 0.875, 0.375, 0.1351], ["Si", 0.625, 0.625, 0.1351], ["Si", 0.875, 0.875, 0.1351], ["Si", 0.0045, 0.9928, 0.0908], ["Si", 0.2513, 0.2489, 0.0896], ["Si", 0.9971, 0.5044, 0.0883], ["Si", 0.2449, 0.7545, 0.0887], ["Si", 0.4968, 0.0017, 0.0881], ["Si", 0.7508, 0.2496, 0.0908], ["Si", 0.4982, 0.5034, 0.092], ["Si", 0.7481, 0.7548, 0.0868], ["Si", 0.1223, 0.3732, 0.046], ["Si", 0.3785, 0.1297, 0.0415], ["Si", 0.115, 0.8679, 0.0409], ["Si", 0.3744, 0.6277, 0.0468], ["Si", 0.6302, 0.3848, 0.0488], ["Si", 0.8755, 0.1174, 0.0493], ["Si", 0.6156, 0.8803, 0.0401], ["Si", 0.8829, 0.637, 0.0405], ["Si", 0.009, 0.2278, 0.0033], ["Si", 0.222, 0.0234, 0.0], ["Si", 0.9493, 0.7729, 0.9735], ["Si", 0.269, 0.4821, 0.0039], ["Si", 0.4927, 0.2873, 0.0004], ["Si", 0.7637, 0.9945, 0.9982], ["Si", 0.5101, 0.7243, 0.9959], ["Si", 0.7307, 0.5262, 0.0005], ["O", 0.3216, 0.3584, 0.6579], ["Sc", 0.3891, 0.4295, 0.8332], ["Sc", 0.5273, 0.6993, 0.6165], ["O", 0.0523, 0.3197, 0.6788], ["O", 0.6265, 0.7063, 0.7693], ["O", 0.6975, 0.9122, 0.7093], ["O", 0.6308, 0.624, 0.4666], ["O", 0.7771, 0.3388, 0.8799], ["O", 0.1108, 0.6567, 0.4598], ["O", 0.028, 0.8581, 0.937], ["O", 0.4676, 0.9388, 0.7692], ["O", 0.8906, 0.9196, 0.7696], ["O", 0.4531, 0.7697, 0.8441], ["O", 0.0032, 0.9403, 0.8545], ["O", 0.9917, 0.7148, 0.7438], ["O", 0.9882, 0.4771, 0.7809], ["O", 0.5685, 0.2668, 0.9553], ["O", 0.7955, 0.7808, 0.4999], ["Sc", 0.8987, 0.8018, 0.8817], ["O", 0.6228, 0.1391, 0.4617], ["Sc", 0.9861, 0.503, 0.559], ["O", 0.6805, 0.8152, 0.6269], ["O", 0.2565, 0.8163, 0.5029], ["O", 0.0182, 0.1887, 0.7927], ["Sc", 0.0073, 0.9939, 0.6285], ["O", 0.3753, 0.0231, 0.5809], ["Sc", 0.2474, 0.6321, 0.5831], ["Sn", 0.4427, 0.1747, 0.893], ["Sc", 0.3482, 0.7168, 0.8939], ["O", 0.4287, 0.4759, 0.7668], ["O", 0.1289, 0.1303, 0.4594], ["O", 0.1588, 0.4561, 0.5835], ["Sn", 0.8754, 0.1012, 0.7629], ["Sc", 0.3001, 0.9152, 0.6386], ["Sc", 0.5175, 0.1218, 0.7881], ["O", 0.8724, 0.2711, 0.736], ["Sn", 0.0457, 0.8412, 0.7955], ["Sc", 0.0049, 0.7229, 0.6198], ["O", 0.7017, 0.1467, 0.7795], ["O", 0.2093, 0.3608, 0.8152], ["O", 0.9745, 0.4765, 0.4955], ["Sc", 0.8404, 0.5654, 0.7684], ["O", 0.2691, 0.5615, 0.8652], ["O", 0.8582, 0.3962, 0.5877], ["O", 0.2715, 0.292, 0.4951], ["Sc", 0.6479, 0.9967, 0.6463], ["O", 0.1682, 0.9847, 0.7827], ["O", 0.1971, 0.0762, 0.6489], ["Sc", 0.8635, 0.5061, 0.8954], ["O", 0.3476, 0.3355, 0.8923], ["O", 0.9775, 0.5524, 0.6462], ["O", 0.4411, 0.7456, 0.9499], ["O", 0.7723, 0.4568, 0.9558], ["Sc", 0.1479, 0.4573, 0.6527], ["O", 0.7862, 0.2536, 0.5055], ["Sc", 0.1693, 0.6922, 0.7164], ["O", 0.6587, 0.0525, 0.581], ["O", 0.6222, 0.6252, 0.989], ["Sc", 0.5128, 0.1369, 0.5573], ["O", 0.5447, 0.5249, 0.8513], ["Sn", 0.8939, 0.2317, 0.6691], ["Sn", 0.4895, 0.3936, 0.6238], ["Sc", 0.6691, 0.3914, 0.8301], ["O", 0.2885, 0.588, 0.5146], ["O", 0.2617, 0.9783, 0.9513], ["O", 0.5359, 0.405, 0.6899], ["Sn", 0.7515, 0.8027, 0.5643], ["O", 0.7704, 0.621, 0.7032], ["O", 0.1612, 0.1482, 0.8816], ["Sc", 0.0668, 0.8526, 0.536], ["O", 0.7254, 0.8016, 0.8683], ["O", 0.2448, 0.8537, 0.8707], ["O", 0.7264, 0.1403, 0.6791], ["O", 0.1948, 0.4873, 0.722], ["Sc", 0.1099, 0.5561, 0.823], ["O", 0.9851, 0.0754, 0.7009], ["Sc", 0.6686, 0.2814, 0.7207], ["O", 0.3826, 0.2732, 0.5775], ["Sn", 0.6198, 0.6899, 0.8357], ["O", 0.6199, 0.5411, 0.6222], ["O", 0.1166, 0.1285, 0.9895], ["O", 0.3768, 0.3808, 0.9924], ["Sn", 0.3555, 0.3552, 0.7232], ["O", 0.938, 0.2751, 0.9604], ["O", 0.0336, 0.4748, 0.8779], ["Sc", 0.7792, 0.2379, 0.571], ["O", 0.7705, 0.3702, 0.6707], ["Sc", 0.7584, 0.2643, 0.9397], ["O", 0.5684, 0.7765, 0.5519], ["O", 0.227, 0.2188, 0.7435], ["Sc", 0.4124, 0.87, 0.5406], ["O", 0.4851, 0.22, 0.7369], ["O", 0.2115, 0.5288, 0.9578], ["O", 0.9004, 0.6741, 0.9351], ["Sc", 0.1933, 0.4224, 0.9046], ["O", 0.8425, 0.6468, 0.5866], ["O", 0.6956, 0.4389, 0.7643], ["Sn", 0.7967, 0.5234, 0.6374], ["O", 0.5202, 0.2752, 0.833], ["O", 0.2076, 0.736, 0.7853], ["Sc", 0.1678, 0.0512, 0.7142], ["Sc", 0.3283, 0.8836, 0.8094], ["O", 0.487, 0.6884, 0.6896], ["O", 0.7434, 0.0824, 0.9567], ["Sc", 0.3466, 0.4179, 0.5329], ["Sn", 0.1375, 0.9757, 0.901], ["O", 0.6077, 0.284, 0.5907], ["O", 0.3635, 0.7774, 0.5975], ["O", 0.1816, 0.6552, 0.6479], ["O", 0.9887, 0.9639, 0.494], ["O", 0.4928, 0.4384, 0.496], ["Sn", 0.5346, 0.8427, 0.7202], ["O", 0.9111, 0.146, 0.6106], ["O", 0.3561, 0.0842, 0.8247], ["O", 0.0736, 0.6772, 0.5582], ["O", 0.7767, 0.5622, 0.8358], ["O", 0.9152, 0.883, 0.5779], ["Sc", 0.8419, 0.8008, 0.711], ["Sc", 0.5759, 0.5561, 0.7281], ["Sn", 0.1904, 0.17, 0.8155], ["O", 0.4713, 0.0104, 0.5013], ["O", 0.8387, 0.8681, 0.9861], ["O", 0.4751, 0.9458, 0.6669], ["O", 0.405, 0.5312, 0.5912], ["O", 0.1382, 0.8924, 0.5966], ["Sn", 0.2235, 0.1614, 0.5817], ["Sc", 0.0625, 0.3396, 0.7473], ["O", 0.9526, 0.8477, 0.664], ["O", 0.2241, 0.8718, 0.7001], ["O", 0.9907, 0.7003, 0.836]]}, "structure_after_r2scan": {"lattice_angstrom": [[10.88, 0.0, 0.0], [0.0, 10.88, 0.0], [0.0, 0.0, 30.201]], "sites_fractional": [["Si", 0.0341, 0.0155, 0.4513], ["Si", 0.2259, 0.2369, 0.4475], ["Si", 0.0193, 0.5231, 0.4474], ["Si", 0.2539, 0.6651, 0.4779], ["Si", 0.5169, 0.0225, 0.452], ["Si", 0.7407, 0.2156, 0.4563], ["Si", 0.5425, 0.5074, 0.4509], ["Si", 0.732, 0.7318, 0.454], ["Si", 0.1232, 0.3787, 0.4032], ["Si", 0.3756, 0.1285, 0.4065], ["Si", 0.1231, 0.8828, 0.4001], ["Si", 0.378, 0.6191, 0.4118], ["Si", 0.6446, 0.3664, 0.4059], ["Si", 0.8802, 0.1156, 0.4063], ["Si", 0.623, 0.874, 0.4091], ["Si", 0.8732, 0.6306, 0.4062], ["Si", 0.9973, 0.2497, 0.3605], ["Si", 0.2564, 0.0033, 0.3595], ["Si", 0.9988, 0.7499, 0.3602], ["Si", 0.2538, 0.5023, 0.3614], ["Si", 0.5039, 0.252, 0.3614], ["Si", 0.7486, 0.996, 0.3616], ["Si", 0.4966, 0.7499, 0.3635], ["Si", 0.7551, 0.5012, 0.3602], ["Si", 0.125, 0.125, 0.3152], ["Si", 0.375, 0.375, 0.3152], ["Si", 0.125, 0.625, 0.3152], ["Si", 0.375, 0.875, 0.3152], ["Si", 0.625, 0.125, 0.3152], ["Si", 0.875, 0.375, 0.3152], ["Si", 0.625, 0.625, 0.3152], ["Si", 0.875, 0.875, 0.3152], ["Si", 0.0, 0.0, 0.2702], ["Si", 0.25, 0.25, 0.2702], ["Si", 0.0, 0.5, 0.2702], ["Si", 0.25, 0.75, 0.2702], ["Si", 0.5, 0.0, 0.2702], ["Si", 0.75, 0.25, 0.2702], ["Si", 0.5, 0.5, 0.2702], ["Si", 0.75, 0.75, 0.2702], ["Si", 0.125, 0.375, 0.2251], ["Si", 0.375, 0.125, 0.2251], ["Si", 0.125, 0.875, 0.2251], ["Si", 0.375, 0.625, 0.2251], ["Si", 0.625, 0.375, 0.2251], ["Si", 0.875, 0.125, 0.2251], ["Si", 0.625, 0.875, 0.2251], ["Si", 0.875, 0.625, 0.2251], ["Si", 0.0, 0.25, 0.1801], ["Si", 0.25, 0.0, 0.1801], ["Si", 0.0, 0.75, 0.1801], ["Si", 0.25, 0.5, 0.1801], ["Si", 0.5, 0.25, 0.1801], ["Si", 0.75, 0.0, 0.1801], ["Si", 0.5, 0.75, 0.1801], ["Si", 0.75, 0.5, 0.1801], ["Si", 0.125, 0.125, 0.1351], ["Si", 0.375, 0.375, 0.1351], ["Si", 0.125, 0.625, 0.1351], ["Si", 0.375, 0.875, 0.1351], ["Si", 0.625, 0.125, 0.1351], ["Si", 0.875, 0.375, 0.1351], ["Si", 0.625, 0.625, 0.1351], ["Si", 0.875, 0.875, 0.1351], ["Si", 0.9961, 0.0, 0.091], ["Si", 0.2481, 0.2517, 0.0888], ["Si", 0.998, 0.5047, 0.0874], ["Si", 0.2494, 0.7482, 0.0896], ["Si", 0.4974, 0.0007, 0.0875], ["Si", 0.7516, 0.2459, 0.0896], ["Si", 0.4978, 0.5011, 0.0929], ["Si", 0.748, 0.7543, 0.0864], ["Si", 0.1199, 0.3761, 0.0433], ["Si", 0.3757, 0.13, 0.0419], ["Si", 0.141, 0.8953, 0.0495], ["Si", 0.3755, 0.6229, 0.0468], ["Si", 0.6222, 0.3775, 0.0493], ["Si", 0.8725, 0.1154, 0.0436], ["Si", 0.6142, 0.8747, 0.0395], ["Si", 0.878, 0.6326, 0.0394], ["Si", 0.0072, 0.2342, 0.9995], ["Si", 0.2228, 0.0335, 0.9974], ["Si", 0.9288, 0.7426, 0.9713], ["Si", 0.2709, 0.4833, 0.0022], ["Si", 0.4848, 0.2827, 0.0003], ["Si", 0.7616, 0.9764, 0.9954], ["Si", 0.5093, 0.7184, 0.9972], ["Si", 0.7214, 0.518, 0.0029], ["O", 0.3344, 0.2782, 0.6534], ["Sc", 0.3759, 0.378, 0.8341], ["Sc", 0.5278, 0.6631, 0.6173], ["O", 0.0467, 0.2853, 0.6801], ["O", 0.5602, 0.6646, 0.774], ["O", 0.6906, 0.8649, 0.7141], ["O", 0.633, 0.6215, 0.4634], ["O", 0.7708, 0.3047, 0.8842], ["O", 0.1132, 0.6384, 0.4611], ["O", 0.0578, 0.8113, 0.96], ["O", 0.4548, 0.9026, 0.7744], ["O", 0.8839, 0.8813, 0.7747], ["O", 0.4289, 0.7246, 0.8549], ["O", 0.9876, 0.8618, 0.8621], ["O", 0.0235, 0.7138, 0.7363], ["O", 0.0003, 0.4432, 0.7758], ["O", 0.5574, 0.252, 0.9551], ["O", 0.7876, 0.7822, 0.5], ["Sc", 0.8554, 0.7324, 0.869], ["O", 0.6184, 0.1294, 0.4631], ["Sc", 0.9836, 0.4832, 0.5542], ["O", 0.6805, 0.7748, 0.6277], ["O", 0.2547, 0.7978, 0.504], ["O", 0.0138, 0.1436, 0.7939], ["Sc", 0.0116, 0.9637, 0.6316], ["O", 0.3925, 0.9902, 0.5866], ["Sc", 0.243, 0.5988, 0.5872], ["Sn", 0.4325, 0.1298, 0.8981], ["Sc", 0.3228, 0.6691, 0.9055], ["O", 0.4223, 0.4218, 0.7692], ["O", 0.1279, 0.1284, 0.4599], ["O", 0.1428, 0.4328, 0.5899], ["Sn", 0.868, 0.0611, 0.7642], ["Sc", 0.306, 0.888, 0.6398], ["Sc", 0.5119, 0.0806, 0.7924], ["O", 0.8672, 0.2349, 0.7395], ["Sn", 0.0438, 0.8006, 0.7972], ["Sc", 0.9902, 0.6959, 0.6202], ["O", 0.6955, 0.1077, 0.7818], ["O", 0.1956, 0.3125, 0.8131], ["O", 0.9685, 0.4583, 0.4913], ["Sc", 0.8394, 0.5202, 0.7781], ["O", 0.2647, 0.5123, 0.8655], ["O", 0.8701, 0.3591, 0.5858], ["O", 0.2715, 0.2968, 0.4925], ["Sc", 0.6543, 0.9498, 0.6526], ["O", 0.1647, 0.9422, 0.7892], ["O", 0.1932, 0.0352, 0.6554], ["Sc", 0.8639, 0.4601, 0.9025], ["O", 0.3158, 0.2775, 0.8921], ["O", 0.9524, 0.537, 0.6563], ["O", 0.4331, 0.7343, 0.9522], ["O", 0.7585, 0.4399, 0.9593], ["Sc", 0.1145, 0.442, 0.6568], ["O", 0.7914, 0.2314, 0.5057], ["Sc", 0.1903, 0.6654, 0.7178], ["O", 0.6755, 0.9935, 0.5784], ["O", 0.6221, 0.622, 0.9872], ["Sc", 0.5198, 0.0951, 0.5597], ["O", 0.5281, 0.4787, 0.8541], ["Sn", 0.8887, 0.1962, 0.6729], ["Sn", 0.4979, 0.3506, 0.6234], ["Sc", 0.6557, 0.3515, 0.8363], ["O", 0.2915, 0.5695, 0.517], ["O", 0.2565, 0.9704, 0.951], ["O", 0.5276, 0.3686, 0.6909], ["Sn", 0.7395, 0.8082, 0.5642], ["O", 0.7652, 0.5973, 0.7245], ["O", 0.1167, 0.0876, 0.8839], ["Sc", 0.068, 0.8299, 0.538], ["O", 0.6912, 0.7836, 0.8573], ["O", 0.2263, 0.8048, 0.8782], ["O", 0.7274, 0.1006, 0.6842], ["O", 0.2113, 0.4438, 0.716], ["Sc", 0.1102, 0.5172, 0.8227], ["O", 0.984, 0.04, 0.7057], ["Sc", 0.6649, 0.2437, 0.7251], ["O", 0.4066, 0.2494, 0.571], ["Sn", 0.5869, 0.648, 0.8393], ["O", 0.6198, 0.4992, 0.6203], ["O", 0.1181, 0.1372, 0.986], ["O", 0.3718, 0.3771, 0.9881], ["Sn", 0.3544, 0.3093, 0.7214], ["O", 0.9421, 0.287, 0.9554], ["O", 0.033, 0.4477, 0.8788], ["Sc", 0.792, 0.1976, 0.5706], ["O", 0.7683, 0.3392, 0.6719], ["Sc", 0.7461, 0.2454, 0.9449], ["O", 0.5634, 0.7483, 0.553], ["O", 0.2273, 0.1751, 0.7419], ["Sc", 0.4092, 0.8418, 0.5434], ["O", 0.4864, 0.1792, 0.74], ["O", 0.227, 0.5352, 0.9535], ["O", 0.8907, 0.6518, 0.9294], ["Sc", 0.1866, 0.3948, 0.9095], ["O", 0.8446, 0.6099, 0.5839], ["O", 0.689, 0.3981, 0.7717], ["Sn", 0.7961, 0.4771, 0.6298], ["O", 0.513, 0.231, 0.8384], ["O", 0.2058, 0.6917, 0.7926], ["Sc", 0.1698, 0.0076, 0.7202], ["Sc", 0.3221, 0.8392, 0.8186], ["O", 0.4922, 0.6502, 0.6891], ["O", 0.7339, 0.0667, 0.9549], ["Sc", 0.368, 0.4012, 0.5307], ["Sn", 0.1157, 0.9202, 0.9086], ["O", 0.6243, 0.2293, 0.5971], ["O", 0.3618, 0.7432, 0.5998], ["O", 0.1671, 0.6303, 0.6499], ["O", 0.9992, 0.9541, 0.497], ["O", 0.5106, 0.4316, 0.4947], ["Sn", 0.5216, 0.8034, 0.725], ["O", 0.9125, 0.1136, 0.6141], ["O", 0.3463, 0.0463, 0.8331], ["O", 0.0749, 0.6515, 0.5596], ["O", 0.7658, 0.5367, 0.8472], ["O", 0.9164, 0.8517, 0.5779], ["Sc", 0.8468, 0.7641, 0.7157], ["Sc", 0.5732, 0.5183, 0.7324], ["Sn", 0.1771, 0.1241, 0.8237], ["O", 0.4741, 0.9843, 0.5023], ["O", 0.8287, 0.8543, 0.974], ["O", 0.4801, 0.9103, 0.6703], ["O", 0.4015, 0.4938, 0.5954], ["O", 0.1402, 0.8664, 0.598], ["Sn", 0.233, 0.1822, 0.6032], ["Sc", 0.0652, 0.2907, 0.7499], ["O", 0.9301, 0.8249, 0.6621], ["O", 0.2509, 0.8357, 0.7044], ["O", 0.9596, 0.6464, 0.8205]]}, "definitions": "The barrier for holes is the channel's valence edge less the insulator's, and that for electrons is the insulator's conduction edge less the channel's. By our own rule, the glass's valence edge passes over one filled level for every 20 anions, which in oxides usually puts it 0.2 to 0.7 eV under the highest, and with nitrogen can put it further. Its conduction edge passes over up to as many empty levels that are spread over fewer than ten atoms.", "notes_on_the_results": {"why_null": "Most of this design's stacks have no gap, so charge can cross their interfaces and pin the line-up. The mean barriers are left null, as are those of each stack with no gap."}, "run_times": ["r²SCAN and HSE06 on the channel's crystal in our DFT code (8 atoms): 26 s on 16 vCPUs (Intel Xeon).", "melt, quench and vibrations of the glass with PET-MAD, 6 runs (106 atoms): 1,028 to 3,098 s each on 4 vCPUs (AMD EPYC, Intel Xeon).", "r²SCAN relaxation of the glass in our DFT code, 6 runs (106 atoms): 94 to 472 s each on 16 vCPUs (AMD EPYC, Intel Xeon).", "levels of the glass in our DFT code, once with HSE06 and twice with dielectric-dependent PBE0, 6 runs (106 atoms): 275 to 382 s each on 16 vCPUs (AMD EPYC).", "melt and quench of the insulator on the channel with PET-MAD, 10 runs (218 atoms): 755 to 2,742 s each on 16 vCPUs (AMD EPYC, Intel Xeon).", "r²SCAN relaxation of the stack in our DFT code, 10 runs (218 atoms): 132 to 396 s each on 16 vCPUs (AMD EPYC, Intel Xeon)."]}